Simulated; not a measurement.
{"formula": "Nb3Mo(PO4)6", "space_group": "R3", "property": "Bader charges", "method": {"name": "r²SCAN+U (U = 2.7 eV on Mo), with Bader's analysis of the density", "program": "our DFT code", "known_error": "In our tests on over 100 crystals, our DFT code's and VASP's mean charges of an element differed by 0.01 e in the median, and by about 0.3 e at most, in perchlorates, where our DFT code's match a calculation with all the electrons."}, "notes": ["Sites are numbered by element in the order of the structure's list, and are given only where an element's atoms differ by 0.05 e or more.", "A Bader charge is not an oxidation state: in a salt it's usually smaller, and in an alloy it also counts how the atoms share the space.", "Our own script averages the atoms' charges, and gives any maximum of the density on a bond between two like atoms of a non-metal or metalloid to those atoms.", "The remaining notes are on the crystal's structure and ground state.", "The gap in r²SCAN+U may be too narrow, but a U on Mo or W can also open a gap in a crystal that is really a metal.", "r²SCAN+U can choose the wrong magnetic order, or give one to a crystal that really has none."], "caution": "The crystal's structure or ground state is in some doubt; see the notes after the results.", "structure": {"cell": {"a": 8.69, "c": 22.347}, "sites": [["Nb", "3a", 0, 0, 0], ["Nb", "3a", 0, 0, 0.216], ["Nb", "3a", 0, 0, 0.4984], ["Mo", "3a", 0, 0, 0.7151], ["P", "9b", 0.0502, 0.6627, 0.774], ["P", "9b", 0.0519, 0.3832, 0.2752], ["O", "9b", -0.0024, 0.1875, 0.263], ["O", "9b", 0.0209, 0.1945, 0.5516], ["O", "9b", 0.058, 0.8372, 0.7687], ["O", "9b", 0.0496, 0.8463, 0.053], ["O", "9b", 0.1607, 0.6852, 0.1151], ["O", "9b", 0.1497, 0.6608, 0.8305], ["O", "9b", 0.1755, 0.4571, 0.619], ["O", "9b", 0.1722, 0.4456, 0.3283]], "relaxed_in": "r²SCAN+U (U = 2.7 eV on Mo)", "starting_structure": "a guess, made by putting other elements into another crystal's structure, and relaxing or resizing it with learned potentials"}, "values": {"mean_charges_e": {"Nb": 3.03, "Mo": 2.19, "P": 3.92, "O": -1.45}, "charges_of_unlike_sites_e": {"O1": -1.42, "O2": -1.45, "O3": -1.5, "O4": -1.44, "O5": -1.41, "O6": -1.44, "O7": -1.42, "O8": -1.51}, "mean_basin_volumes_Å3": {"Nb": 8.8, "Mo": 12.4, "P": 2.8, "O": 16.4}}, "ground_state": {"method": "r²SCAN+U", "program": "our DFT code", "energy_above_hull_meV_per_atom": 0, "magnetic_order": "ferromagnetic", "kind_of_order_is_decided_in_this_method": false}, "notes_on_the_results": {"notes": ["The basins leave out 8% of the cell, where the density is under 0.001 electrons per bohr³.", "The remaining notes are on the crystal's structure and ground state.", "The magnetic order is undecided, since the lowest states are too close to rank with confidence. The spins lie 8.7 Å or more apart and hardly couple, so they would be paramagnetic at all but the lowest temperatures."]}, "run_times": {"this_property": ["Our DFT code, r²SCAN+U single point with Bader charges (34 atoms, 98 k-points, spin-polarised): 62 s on 16 vCPUs (AMD EPYC)."]}}